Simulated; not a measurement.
{"formula": "C16H20MnN6O8", "space_group": "P-1", "property": "Bader charges", "method": {"name": "r²SCAN+rVV10, with Bader's analysis of the density", "program": "our DFT code", "known_error": "In our tests on over 100 crystals, our DFT code's and VASP's mean charges of an element differed by 0.01 e in the median, and by about 0.3 e at most, in perchlorates, where our DFT code's match a calculation with all the electrons."}, "notes": ["Sites are numbered by element in the order of the structure's list, and are given only where an element's atoms differ by 0.05 e or more.", "A Bader charge is not an oxidation state: in a salt it's usually smaller, and in an alloy it also counts how the atoms share the space.", "Our own script averages the atoms' charges, and gives any maximum of the density on a bond between two like atoms of a non-metal or metalloid to those atoms.", "The remaining notes are on the crystal's structure and ground state.", "Without a U, the gap in r²SCAN+rVV10 of a compound with moments on an open d shell can be several times too narrow.", "r²SCAN+rVV10 can choose the wrong magnetic order, or give one to a crystal that really has none."], "caution": "The crystal's structure or ground state is in some doubt; see the notes after the results.", "structure": {"cell": {"a": 7.42, "b": 7.49, "c": 8.773, "alpha": 84.75, "beta": 72.37, "gamma": 69.05}, "sites": [["Mn", "1a", 0, 0, 0], ["C", "2i", 0.0583, 0.2444, 0.4384], ["C", "2i", 0.109, 0.6522, 0.4438], ["C", "2i", 0.1371, 0.7105, 0.2842], ["C", "2i", 0.1518, 0.0234, 0.6408], ["C", "2i", 0.1932, 0.0773, 0.481], ["C", "2i", 0.2801, 0.8415, 0.6867], ["C", "2i", 0.3109, 0.5935, 0.155], ["C", "2i", 0.3698, 0.954, 0.3663], ["O", "2i", 0.1774, 0.4522, 0.7981], ["O", "2i", 0.2245, 0.1343, 0.0013], ["O", "2i", 0.2313, 0.7881, 0.8331], ["O", "2i", 0.4224, 0.9915, 0.2197], ["N", "2i", 0.0085, 0.871, 0.2435], ["N", "2i", 0.4393, 0.7311, 0.5794], ["N", "2i", 0.477, 0.7929, 0.4257], ["H", "2i", 0.0836, 0.291, 0.3154], ["H", "2i", 0.1687, 0.3756, 0.8939], ["H", "2i", 0.2009, 0.5657, 0.823], ["H", "2i", 0.2217, 0.5252, 0.471], ["H", "2i", 0.2746, 0.0989, 0.0959], ["H", "2i", 0.2583, 0.5124, 0.0911], ["H", "2i", 0.3747, 0.6842, 0.0675], ["H", "2i", 0.3505, 0.0882, 0.9115], ["H", "2i", 0.3983, 0.3018, 0.6535], ["H", "2i", 0.426, 0.4915, 0.2035]], "relaxed_in": "r²SCAN+rVV10", "starting_structure": "a measured one from the Crystallography Open Database"}, "values": {"mean_charges_e": {"Mn": 1.55, "C": 0.48, "O": -1.27, "N": -1.01, "H": 0.35}, "charges_of_unlike_sites_e": {"C1": -0.02, "C2": -0.01, "C3": 0.57, "C4": 0.52, "C5": 0.0, "C6": 1.41, "C7": -0.03, "C8": 1.43, "N1": -1.35, "N2": -0.77, "N3": -0.9, "H1": 0.11, "H2": 0.61, "H3": 0.63, "H4": 0.12, "H5": 0.64, "H6": 0.05, "H7": 0.06, "H8": 0.64, "H9": 0.52, "H10": 0.08}, "mean_basin_volumes_Å3": {"Mn": 10.6, "C": 8.0, "O": 17.0, "N": 13.1, "H": 4.0}}, "ground_state": {"method": "r²SCAN+rVV10", "program": "our DFT code", "energy_above_hull_meV_per_atom": 173, "magnetic_order": "ferromagnetic", "kind_of_order_is_decided_in_this_method": false}, "notes_on_the_results": {"notes": ["The remaining notes are on the crystal's structure and ground state.", "Its volume ends 7% smaller than in the measured structure from which it began. The calculation leaves out thermal and zero-point expansion.", "The magnetic order is undecided, since the lowest states are too close to rank with confidence. The spins lie 7.4 Å or more apart and hardly couple, so they would be paramagnetic at all but the lowest temperatures."]}, "run_times": {"this_property": ["Our DFT code, r²SCAN+rVV10 single point with Bader charges (51 atoms, 96 k-points, spin-polarised): 87 s on 16 vCPUs (AMD EPYC)."]}}